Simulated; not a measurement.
{"fragment": "CH3CC(O)CCHCHC", "formula": "C7H5O", "face": "Ir(111)", "about": "Part of a network of reactions for the thermal atomic layer deposition of Ir on itself. The slab was cut from the crystal at rev-vdW-DF2's lattice (a = 3.859 Å), and is 11.1 Å thick, with its lowest 67% of atoms held. In rev-vdW-DF2's tests of this slab with Cl, CO and an adatom, a finer k-mesh than the energies' moved an energy of adsorption by up to 0.02 eV (1.0%), a wider cell (where the site was the same) by 0.05 eV (2.3%), and more held layers by 0.06 eV (2.9%), where the percentages are of those energies' mean size.", "method": "Plane-wave PAW DFT. rev-vdW-DF2 made the structures and vibrations, from starts that learned potentials proposed, and r²SCAN+rVV10, optB88-vdW and RPBE are single points on those structures. optB88-vdW is close kin to rev-vdW-DF2, so their agreement shows little, and RPBE has no dispersion, so it binds large fragments too weakly. A star marks what is adsorbed. Each fragment is alone in its cell on a clean face, where a film that grows is crowded and rough. Energies are electronic, with no zero-point energy unless they say so. The slab is Ir96, with its lowest 64 atoms held, in a cell of 1.03 nm² by 27.5 Å, with a dipole correction. Its k-mesh is 2×2 shifted for structures and 3×3 shifted for energies, which are extrapolated from a Gaussian smearing of 0.2 eV. Each energy had a search for lower electronic states. rev-vdW-DF2's also tested for a magnet, and the other methods have spin only where it found one. Free molecules and solids were relaxed in rev-vdW-DF2 too, in cells and meshes of their own, and each method has one cutoff for them and the slab. Atoms count as bonded within 1.22 times the sum of their covalent radii plus 0.1 Å, and hollows of different stacking aren't told apart. Wavenumbers are with the slab held still, so by the reduced mass the stretch of a bond to one of its atoms is too low, by up to about half where that atom is much the lighter.", "search": "The learned potential PET-MAD relaxed 112 starts, which were made by docking it at random sites. It then tried 96 changes to the lowest. Another learned potential relaxed 144 more starts. DFT relaxed 5 of the proposed structures.", "known_errors": ["Against 9 binding energies of H, O and small molecules on Ru, Rh and Ir, derived from measurements, the mean absolute error was 0.33 eV (29% of the mean size) in rev-vdW-DF2, 0.49 (43%) in r²SCAN+rVV10, 0.33 (29%) in optB88-vdW and 0.29 (25%) in RPBE. In rev-vdW-DF2, all of them were too strong. RPBE's error is mostly that of NH₃ and two alkanes, which it binds too weakly or not at all. In rev-vdW-DF2, 7 differences between them of over 0.2 eV (0.61 on average) were 25% off, and 100% had the right sign. So rev-vdW-DF2 missed our pass mark (0.2 eV and 25%, with differences under 50% off and 85% right in sign). Trends between faces are barely tested. No measured case had a halogen, a precursor or a large ligand, or was on Mo or a compound.", "A random 75 early fragments were searched again, about three times as hard and from another seed. In rev-vdW-DF2 that found a state over 0.1 eV lower (3% of a mean formation energy) in 6 of them, by at most 0.8 eV. The larger ones among them had had about 50 to 65 starts on PET-MAD, where later ones have 112."], "first_starts_that_became_something_else_on_PET-MAD": {"cyclo[C(CH3)C(O)CCHCHC]*": 4, "CCHCHCC(CH3)CO*": 3, "cyclo[C(CH3)C(CHCHC)C(O)]*": 3, "CH3CCCCHCHC* + O*": 2, "others": 7}, "formation_energy_eV": {"reaction": "7 CH4(g) + H2O(g) → CH3CC(O)CCHCHC* + 12.5 H2(g)", "rev-vdW-DF2": 7.09, "r²SCAN+rVV10": 7.75, "optB88-vdW": 7.25, "RPBE": 9.81, "range": "2.72 eV, 34% of their mean size (0.66 eV without RPBE)", "signs": "agree"}, "in_rev-vdW-DF2": {"bonded": "C to 3 Ir; C to 1 Ir (×2); C to 2 Ir (×2)", "bonds_to_the_slab_Å": {"C1–Ir(s)": [1.99, 2.04, 2.1], "C2–Ir(s)": [2.15], "C4–Ir(s)": [2.19], "C6–Ir(s)": [2.02, 2.23], "C9–Ir(s)": [2.11, 2.13]}, "own_bonds_Å": {"C1–C2": 1.44, "C2–C4": 1.51, "C4–C6": 1.44, "C6–C7": 1.5, "C7–O8": 1.23, "C7–C9": 1.51, "C9–C10": 1.51}, "bader_charge_e": -0.8, "bader_charges_e": {"C1": -0.38, "C2": -0.05, "C4": -0.05, "C6": -0.23, "C7": 0.97, "O8": -1.07, "C9": -0.24, "C10": 0.02}, "work_function_eV": {"clean": 5.75, "with_it": 5.54}, "d_band_centre_of_the_bonded_atoms_when_clean_eV": -2.13, "largest_move_of_a_slab_atom_Å": 0.2, "wavenumbers_cm-1": "60 152 159 229 260 284 330 333 340 391 416 437 494 536 570 615 680 690 810 829 908 952 965 1012 1034 1121 1136 1181 1264 1305 1314 1358 1409 1613 2672 2942 2997 3000 3016", "poses_and_their_eV_above_it_on_the_structures_mesh": [["C to 3 Ir; C to 1 Ir (×2); C to 2 Ir (×2)", 0.0], ["C to 3 Ir; C to 1 Ir (×2); C to 2 Ir", 0.01], ["C to 3 Ir; C to 1 Ir (×2); C to 2 Ir", 0.09], ["C to 3 Ir; C to 1 Ir (×2); C to 2 Ir", 0.2], ["C to 3 Ir; C to 1 Ir (×3)", 0.51]], "structure_Å": "C1 0.00 0.00 1.28; C2 0.25 1.20 2.03; H3 -0.50 1.57 2.75; C4 1.65 1.74 2.16; H5 2.26 1.35 2.98; C6 1.93 3.08 1.71; C7 2.75 4.04 2.51; O8 2.85 3.93 3.73; C9 3.49 5.11 1.74; C10 4.48 5.82 2.63; H11 3.96 6.51 3.32; H12 5.22 6.46 2.09; H13 5.06 5.09 3.22; Ir(s) -1.50 -0.77 0.14; Ir(s) 1.34 -0.82 0.05; Ir(s) -0.19 1.63 -0.03; Ir(s) 2.62 1.60 0.19; Ir(s) 1.16 3.95 0.06; Ir(s) 2.63 6.27 0.18; Ir(s) 4.07 3.98 0.06"}, "run_times": ["a search for a fragment's poses with the learned potential PET-MAD (109 atoms): 1,093 s on 16 vCPUs (AMD EPYC).", "relaxations with a learned potential, and not DFT (109 atoms): 28 s on one shared H100.", "rev-vdW-DF2 relaxation of a slab, 6 runs (96 to 109 atoms): 58 to 466 s each on 16 vCPUs (AMD EPYC).", "rev-vdW-DF2 single point on a slab, with a search for lower electronic states, 4 runs (96 to 109 atoms): 30 to 729 s each on 16 vCPUs (AMD EPYC).", "r²SCAN+rVV10 single point on a slab, with a search for lower electronic states, 2 runs (96 to 109 atoms): 206 to 324 s each on 16 vCPUs (AMD EPYC).", "optB88-vdW single point on a slab, with a search for lower electronic states, 2 runs (96 to 109 atoms): 52 to 134 s each on 16 vCPUs (AMD EPYC).", "RPBE single point on a slab, with a search for lower electronic states, 2 runs (96 to 109 atoms): 39 to 100 s each on 16 vCPUs (AMD EPYC).", "rev-vdW-DF2 force constants of an adsorbate by finite differences in the DFT code, 3 runs (109 atoms): 757 to 1,224 s each on 16 vCPUs (AMD EPYC)."]}